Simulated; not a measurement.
{"material": "amorphous Hf₃₁Al₃₀Ti₂₁Y₁₈ oxide", "nominal_atomic_percent": {"Al": 10.87, "Hf": 11.23, "O": 63.77, "Ti": 7.61, "Y": 6.52}, "how_its_cells_were_made": "The learned potential PET-MAD-S 1.6 cooled 6 melts of about 100 atoms (starting temperature 4000 to 4500 K) at 89 to 98 K/ps, with its pressure corrected to DFT's, to 45% of their starting temperature, and then to 300 K in a few ps. VASP, in r²SCAN+rVV10 without spin, then relaxed each glass's atoms and volume at 0 K. Springs kept the hot anions from pairing. So fast a quench leaves more disorder than a real glass has, and the composition may really crystallise or unmix.", "cell": "Number 5 of 6. One cell's values scatter about the glass's.", "atoms_in_the_cell": {"Al": 11, "Hf": 11, "O": 63, "Ti": 7, "Y": 7}, "structure": {"method": "A learned potential's quench, last relaxed in r²SCAN+rVV10 by our DFT code.", "cubic_cell_side_angstrom": 10.457, "positions_angstrom": {"Al": [[10.29, 1.94, 2.13], [10.2, 9.28, 3.41], [3.15, 9.49, 3.64], [7.11, 2.38, 2.94], [5.49, 5.23, 2.3], [0.08, 10.01, 6.52], [3.31, 4.32, 0.21], [4.48, 1.73, 8.97], [3.21, 10.41, 6.68], [7.12, 4.55, 5.62], [2.54, 9.61, 9.69]], "Hf": [[10.29, 4.74, 0.31], [6.24, 9.71, 4.54], [8.5, 6.76, 1.8], [9.82, 4.37, 7.17], [5.64, 8.1, 0.56], [4.32, 1.21, 1.47], [8.63, 7.09, 6.0], [10.01, 1.43, 9.25], [2.63, 4.2, 3.14], [1.85, 2.57, 6.46], [8.03, 10.3, 1.43]], "O": [[3.21, 9.19, 7.97], [3.74, 3.33, 9.24], [2.66, 6.4, 3.2], [4.25, 5.56, 1.13], [7.56, 0.42, 3.46], [8.64, 10.37, 9.9], [9.03, 2.55, 3.32], [4.63, 4.79, 3.79], [3.83, 10.42, 5.04], [0.07, 5.35, 8.9], [8.84, 4.98, 5.11], [6.49, 0.72, 5.83], [8.12, 7.76, 8.03], [10.09, 0.21, 2.12], [5.8, 9.24, 9.17], [3.72, 8.5, 0.31], [6.64, 3.94, 1.98], [2.59, 4.44, 6.99], [8.74, 8.64, 2.44], [10.33, 6.89, 0.79], [10.1, 10.28, 4.86], [6.74, 6.29, 5.34], [5.7, 6.81, 9.3], [1.56, 8.05, 9.63], [3.71, 1.59, 7.24], [0.51, 2.8, 8.08], [9.28, 0.55, 7.35], [5.46, 8.77, 6.52], [0.08, 8.49, 7.31], [1.55, 0.5, 6.55], [7.83, 1.85, 1.31], [6.43, 6.74, 2.1], [8.16, 3.1, 6.68], [1.1, 5.06, 4.31], [5.6, 2.17, 0.07], [10.35, 2.64, 0.48], [3.01, 0.1, 2.32], [6.87, 3.15, 4.53], [0.92, 0.04, 9.54], [4.2, 6.52, 7.22], [7.77, 8.87, 5.51], [3.6, 0.6, 9.98], [8.0, 5.36, 7.53], [7.8, 7.76, 0.11], [0.07, 3.03, 5.6], [0.1, 6.09, 6.44], [2.43, 7.53, 5.66], [5.41, 1.62, 3.1], [3.05, 5.67, 9.35], [1.51, 8.68, 3.36], [6.25, 4.38, 9.27], [8.23, 5.25, 0.13], [4.69, 8.5, 3.68], [9.91, 7.56, 4.34], [8.3, 2.82, 9.28], [6.1, 1.56, 8.17], [1.73, 4.82, 1.02], [2.87, 2.91, 4.75], [5.6, 4.01, 6.71], [6.05, 9.87, 1.39], [0.95, 3.0, 2.93], [3.45, 3.05, 1.56], [9.49, 5.04, 2.35]], "Ti": [[7.02, 3.28, 0.26], [10.03, 4.12, 3.89], [1.26, 6.95, 4.44], [7.42, 6.26, 9.13], [4.82, 8.15, 8.04], [4.03, 4.78, 8.02], [6.9, 3.16, 7.99]], "Y": [[1.72, 6.82, 7.75], [2.25, 7.01, 1.03], [4.52, 6.71, 4.98], [7.24, 10.0, 7.7], [4.93, 2.3, 5.18], [8.64, 1.46, 5.23], [9.88, 8.5, 9.5]]}}, "density": {"method": "The volume that VASP's r²SCAN+rVV10 gave after the learned potential's quench.", "known_error": "It was 4% from the measured density (root mean square) in 45 oxide glasses and dense films.", "g_per_cm3": 6.14}, "thermal_conductivity": {"method": "Calculated by the harmonic theory of Allen and Feldman, in r²SCAN+rVV10 without spin, by our plane-wave PAW DFT code. That relaxed the cell's atoms again at its volume, to 0.003 eV/Å, and found its force constants by perturbation theory, at 500 eV and Γ. They were interpolated to 4×4×4 wavevectors, with the long-ranged forces of the Born charges. A mode's diffusivity sums its couplings to the others by the heat flux, and we gave that sum's delta function a Gaussian's standard deviation of 1.3 meV, which is four spacings of the lower half of the modes. The modes have Bose–Einstein statistics, and the structure is frozen at every temperature. Anharmonicity, the long free paths of sound waves, any electrons' heat and a film's interfaces are left out.", "known_error": "It usually reads low, and it failed its check on films. For about 55 bulk oxide glasses at room temperature, it gave a median 0.8 of the measured value, and 0.65 to 1.1 for eight in ten. About a quarter of those were measured as diffusivities, which we multiplied by our own heat capacities. For 19 oxide and nitride films the median was 0.8 too, but that range was 0.5 to 1.6, and it predicted the changes between one laboratory's films no better than assuming none. In–Zn and In–Ga–Zn oxides read 0.45 to 0.75, and no oxide of Hf or Zr could be checked. Other temperatures are nearly unchecked, and the cold values can be much lower still, as Si₃N₄'s was at 100 K.", "at_300_k_w_per_m_k": 0.95, "along_x_y_and_z_at_300_k_w_per_m_k": [0.938, 0.929, 0.984], "by_temperature_w_per_m_k": {"100 K": 0.401, "150 K": 0.599, "200 K": 0.753, "250 K": 0.867, "300 K": 0.95, "400 K": 1.06, "500 K": 1.11, "600 K": 1.15}}, "dielectric_response": {"method": "Perturbation theory in r²SCAN+rVV10 by our DFT code, on a shifted 2×2×2 mesh, with the ions' part from the harmonic modes at Γ. One soft mode can dominate that part in a cell.", "known_error": "These weren't themselves checked against measurements. In 356 oxide cells both constants were a median 2% above those of a method in VASP, whose static constant erred by about 25% against measured oxides. That one was 1.6 to 1.8 times too high for five of nine films with much La or Zr, and only 0.4 to 0.6 of the four highest measured constants, those of Nb₂O₅, SrTa₂O₆, LaLuO₃ and a bismuth borate.", "electronic_dielectric_constant": 4.18, "static_dielectric_constant": 22.9, "mean_born_charges_e": {"Al": 3.02, "Hf": 5.01, "O": -2.33, "Ti": 4.54, "Y": 3.81}}, "run_times": ["r²SCAN+rVV10 relaxation, perturbation theory with a field and Allen–Feldman sums in our DFT code (99 atoms): 515 s on 16 vCPUs (AMD EPYC)."]}